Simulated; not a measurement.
{"formula": "V2GaN", "space_group": "P6_3/mmc", "property": "optical response and colour of a metal", "method": {"name": "r²SCAN", "program": "dft", "known_error": "In our tests on 21 metals, its reflectance near 633 nm missed the measured one by 4 percentage points in the median, but by 19 to 28 in copper, TiN and AuAl₂, and in an earlier test by 38 in VN."}, "notes": ["The spectrum is that of independent particles, without local fields or spin–orbit coupling. The free electrons' damping isn't calculated, but taken as 0.1 eV. The transitions between bands are smeared by 0.1 eV, and their lifetimes, which would smooth peaks and dips, are left out.", "A reflectance is a flat surface's at normal incidence, and the colour is that of its mirror reflection in daylight. They and ε are means over polarisations. The film is free-standing and has that mean ε, and the sunlight is AM1.5G. The sphere is far smaller than the wavelength, and a value for a range is a mean over photon energy.", "These are the figures of the magnetic order that is given, and can change much with that order. The plasma energy and colour can be far off if the moments are false. Its magnetic order, with its orbitals, has less symmetry than the structure, and so adds to any difference between polarisations. Domains, or warmth, would average that part out.", "The lowest plasmon is taken as the first energy at which ε₁ rises through zero with an ε₂ under 2, or under 5 if that zero is sharp. The strongest peak of energy loss can lie far higher. Over 8 eV ε₁ often grazes zero, so the plasmon can be many eV wide, and another zero could have counted. Its energy hasn't been tested against measurement.", "The remaining notes are on the crystal's structure and ground state.", "r²SCAN can give a metal moments that are too large, or that the real one lacks, and can choose the wrong order."], "caution": "The crystal's structure or ground state is in some doubt; see the notes after the results.", "structure": {"cell": {"a": 2.876, "c": 13.023}, "sites": [["V", "4f", "1/3", "2/3", 0.587], ["Ga", "2c", "1/3", "2/3", 0.25], ["N", "2a", 0, 0, 0]], "relaxed_in": "r²SCAN", "starting_structure": "a calculated one from the Materials Project"}, "values": {"unscreened_plasma_energy_of_free_electrons_eV": 2.8, "polarisation_of_plasmon_and_onset": "across c", "lowest_plasmon_eV": 16.51, "interband_onset_eV": null, "reflectance_percent": {"450 nm": 49, "550 nm": 51, "633 nm": 51, "650 nm": 52}, "permittivity_at_633_nm": {"ε1": 4.6, "ε2": 21}, "interband_ε2": {"0.5 eV": 48, "0.75 eV": 35, "1 eV": 29, "1.25 eV": 26, "1.5 eV": 27, "2 eV": 20, "3 eV": 16, "5 eV": 13}, "colour_CIELAB": {"L*": 76, "a*": -1, "b*": 2, "C*": 2}, "sunlight_absorbed_by_an_opaque_piece_percent": 46, "daylight_through_a_10_nm_film_percent": 22, "width_of_hyperbolic_range_eV": null, "absorption_of_a_small_sphere_in_water_um2_per_um3": {"400 to 700 nm": 12, "700 to 1350 nm": 4.7}, "mean_interband_ε2_from_800_to_2500_nm": 32}, "ground_state": {"method": "r²SCAN", "program": "dft", "energy_above_hull_meV_per_atom": 7, "magnetic_order": "antiferromagnetic"}, "notes_on_the_results": {"notes": ["The free electrons' plasma energy is 2.80 eV (3.1 across c and 1.9 along c). The plasmon is given for light polarised across c, where the crystal conducts best. That polarisation's ε₁ first rises through zero at 1.15 eV, but with an ε₂ of 27 that is too damped to count as a plasmon. The lowest zero that is sharp, or has little loss, is the plasmon at 16.51 eV.", "Up to 8 eV, the mean ε₂ of the transitions between bands has a local peak of 15 at 5.2 eV. For light polarised across c, the ε₂ of the transitions between bands is already over 1 at 0.3 eV, the lowest energy that is looked at, so no onset is given. A clear window, in which it stays under 1 just above the plasmon, is looked for only where the plasmon lies under 5 eV.", "At 633 nm, depending on the polarisation, the reflectance runs from 49 to 52%, a contrast of 3 points.", "The absorption of a small sphere of it in water has no strong, clear peak between 0.5 and 5 eV, but rises to 33 μm² per μm³ by 5 eV. The sphere's plasmon needs ε₁ near −3.5 and a small ε₂.", "From 0.3 eV, the lowest energy that is looked at, to 1.28 eV, ε₁ is negative for one polarisation and positive for another, and that is the widest of several such stretches. But to count as hyperbolic it has to be larger in size than ε₂ in both, and no such range is 0.05 eV wide. Within that stretch it comes nearest at 0.40 eV, where ε is −40 + 84i across c and 17 + 30i along c.", "The order of its spins splits polarisations that the structure makes alike, so its contrast between polarisations and any hyperbolic range may owe something to that order, and aren't given as values.", "The remaining notes are on the crystal's structure and ground state.", "In its magnetic order, a distortion strains the crystal by up to 0.3% and shifts atoms by up to 0.01 Å, which is averaged out in the structure that is given."]}, "run_times": {"this_property": ["r²SCAN single point with independent-particle optics (16 atoms, 600 k-points, 101 empty bands, k·p interpolation between the k-points, spin-polarised): 53 min on 16 vCPUs (AMD EPYC)."]}}